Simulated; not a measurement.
{"step": "AlCl* → Al* + Cl*", "face": "RuAl(100)", "about": "Part of a network of reactions for the thermal atomic layer deposition of RuAl on itself. The slab was cut from the crystal at rev-vdW-DF2's lattice (a = 2.993 Å), and is 8.8 Å thick, with its lowest 57% of atoms held and Al outermost. In rev-vdW-DF2 it had the lowest surface energy of 8 endings of 5 low-index faces that aren't polar, each in its smallest cell, at chemical potentials midway between those of the film's equilibria with its two neighbouring solids. In rev-vdW-DF2's tests of this slab with Cl, CO and an adatom, a finer k-mesh than the energies' moved an energy of adsorption by up to 0.02 eV (0.9%), a wider cell (where the site was the same) by 0.02 eV (0.9%), and more held layers by 0.02 eV (1.2%), where the percentages are of those energies' mean size.", "method": "Plane-wave PAW DFT in our DFT code. rev-vdW-DF2 made the structures and vibrations, from starts that learned potentials proposed, and r²SCAN+rVV10, optB88-vdW and RPBE are single points on those structures. optB88-vdW is close kin to rev-vdW-DF2, so their agreement shows little, and RPBE has no dispersion, so it binds large fragments too weakly. A star marks what is adsorbed. Each fragment is alone in its cell on a clean face, where a film that grows is crowded and rough. Energies are electronic, with no zero-point energy unless they say so. The slab is Al48Ru36, with its lowest 48 atoms held, in a cell of 1.07 nm² by 25 Å, with a dipole correction. Its k-mesh is 2×2 shifted for structures and 3×3 for energies, which are extrapolated from a Gaussian smearing of 0.2 eV. Each energy had a search for lower electronic states. rev-vdW-DF2's also tested for a magnet, and the other methods have spin only where it found one. Wavenumbers are with the slab held still, so by the reduced mass the stretch of a bond to one of its atoms is too low, by up to about half where that atom is much the lighter. Reactants and products are each at their lowest found, and apart, from runs that aren't among those timed here. Free molecules and solids were relaxed in rev-vdW-DF2 too, in cells and meshes of their own, and each method has one cutoff for them and the slab. Atoms count as bonded within 1.22 times the sum of their covalent radii plus 0.1 Å, and hollows of different stacking aren't told apart.", "search": "The learned potential PET-MAD began 18 scans and 40 guesses with the bonds half made, and refined the lowest, which it also tried at 24 other places. Another learned potential climbed from 32 copies of the lowest tops. DFT tried 4 of the lowest paths, and a lower one may exist. Moves between sites and conformers are taken to be faster than the step. One calculator jumped between all these structures, which is the likely cause of any warning on its trajectory's energy.", "known_errors": ["Against 15 barriers of small molecules on Ru, Rh, Ir and NiAl, derived from measurements (three are those of functionals that match molecular beams, one of them RPBE), the mean absolute error was 0.41 eV (46% of the mean size) in rev-vdW-DF2, 0.50 (55%) in r²SCAN+rVV10, 0.35 (39%) in optB88-vdW and 0.16 (18%) in RPBE. On average rev-vdW-DF2 put the 7 from the gas 0.56 eV (77%) too low, the 5 splittings on the surface 0.29 eV (31%) too low and the 3 recombinations 0.28 eV (22%) too high. In rev-vdW-DF2, 29 differences between them of over 0.2 eV (0.87 on average) were 58% off, and 86% had the right sign. So rev-vdW-DF2 missed our pass mark (0.2 eV and 25%, with differences under 50% off and 85% right in sign). RPBE met it. Trends between faces are barely tested. No measured case had a halogen, a precursor or a large ligand, or was on Mo or a silicide.", "In all 26 whole reactions that were checked against tabulated enthalpies (of metal halides, carbonyls and RuO₄), all four methods put the way from the gaseous precursor to the film too far uphill, by a mean 1.6 to 1.9 eV a molecule (47% to 57% of the mean size). Their spread doesn't show this error, and how it's shared among the steps is unknown.", "A random 162 steps were searched again on PET-MAD alone, about three times as hard and from another seed. In rev-vdW-DF2 its top was over 0.1 eV lower (about 14% of a typical barrier) in 24, and that much higher in 11. Only 10 of the lower ones were converged saddles that lead to the products, and those were at most 0.5 eV lower.", "As a test of the program alone, VASP made r²SCAN+rVV10 single points on the same structures for 1099 steps of smaller fragments without spin. Its barriers differed from our DFT code's by a mean 0.004 eV (0.6% of their mean size), and by at most 0.03."], "outcome": "The top is a saddle that was converged on DFT's forces, with a negative curvature along its mode. DFT relaxations from its two sides gave the structures before and after it. Those could stop at 0.05 eV/Å, so either may be a shelf and no true minimum.", "top_above_the_reactants_eV": {"rev-vdW-DF2": 0.23, "r²SCAN+rVV10": 0.33, "optB88-vdW": 0.18, "RPBE": 0.22, "range": "0.15 eV, 63% of their mean size (0.15 eV without RPBE)"}, "top_above_the_free_molecule_eV": {"rev-vdW-DF2": -1.23, "r²SCAN+rVV10": -1.24, "optB88-vdW": -1.26, "RPBE": -0.86, "range": "0.40 eV, 35% of their mean size (0.03 eV without RPBE)", "signs": "agree"}, "reaction_energy_eV": {"rev-vdW-DF2": -0.1, "r²SCAN+rVV10": -0.08, "optB88-vdW": -0.11, "RPBE": -0.24, "range": "0.16 eV, 121% of their mean size (0.03 eV without RPBE)", "signs": "agree"}, "rates": {"about": "By transition-state theory, at kT/h over the highest in free energy of the top and the two sides, with no tunnelling, diffusion or count of equivalent paths. Where two fragments meet, a constant is per site, and is to be multiplied by both coverages. The adsorbate's atoms vibrate harmonically on a rigid slab, with imaginary modes and those under 50 cm⁻¹ raised to that, which understates the entropy of what is loosely bound.", "°C": [200, 300, 400], "forward": {"rev-vdW-DF2_zero_point_change_to_the_top_eV": -0.01, "rev-vdW-DF2_prefactor_over_the_top_at_300_°C_per_s": "3.3e+12", "log10_rate_constant_per_s": {"rev-vdW-DF2": [10.2, 10.6, 10.9], "r²SCAN+rVV10": [9.1, 9.7, 10.1], "optB88-vdW": [10.7, 11.0, 11.2], "RPBE": [10.2, 10.6, 10.9], "range": [1.6, 1.3, 1.1], "range_without_RPBE": [1.6, 1.3, 1.1]}}, "backward": {"rev-vdW-DF2_zero_point_change_to_the_top_eV": -0.01, "rev-vdW-DF2_prefactor_over_the_top_at_300_°C_per_s": "3.0e+12", "log10_rate_constant_per_s": {"rev-vdW-DF2": [9.1, 9.7, 10.1], "r²SCAN+rVV10": [8.2, 9.0, 9.5], "optB88-vdW": [9.4, 10.0, 10.4], "RPBE": [7.6, 8.5, 9.1], "range": [1.8, 1.5, 1.3], "range_without_RPBE": [1.2, 1.0, 0.9]}}, "from_the_gas": {"about": "Of an ideal gas that is trapped at every collision, and then either leaves or takes this step, on 15 sites a nm².", "collisions_per_site_and_s_at_10_Pa": [10000.0, 9300.0, 8600.0], "log10_chance_per_collision": {"rev-vdW-DF2": [0.0, 0.0, 0.0], "r²SCAN+rVV10": [0.0, 0.0, 0.0], "optB88-vdW": [0.0, 0.0, 0.0], "RPBE": [0.0, 0.0, 0.0], "range": [0.0, 0.0, 0.0], "range_without_RPBE": [0.0, 0.0, 0.0]}}}, "in_rev-vdW-DF2": {"apart": {"AlCl*": "Al to 2 Al; Cl to 1 Al", "Al*": "Al to 4 Al", "Cl*": "Cl to 1 Al"}, "along_the_path": {"before": {"eV_against_the_top_on_the_structures_mesh": -0.23, "parting_Al1–Cl2_Å": 2.44, "bonded": "Al to 2 Al; Cl to 1 Al"}, "top": {"eV_against_the_top_on_the_structures_mesh": 0.0, "parting_Al1–Cl2_Å": 3.65, "bonded": "Al to 2 Al; Cl to 1 Al"}, "after": {"eV_against_the_top_on_the_structures_mesh": -0.24, "parting_Al1–Cl2_Å": 4.85, "bonded": "Al to 4 Al; Cl to 1 Al"}}, "at_the_top": {"bonds_to_the_slab_Å": {"Al1–Al(s)": [2.61, 2.63], "Cl2–Al(s)": [2.22]}, "bader_charge_e": -0.9, "bader_charges_e": {"Al1": -0.03, "Cl2": -0.87}, "work_function_eV": {"clean": 3.36, "with_it": 4.24}, "largest_move_of_a_slab_atom_Å": 0.23, "wavenumbers_cm-1": "58i 57 66 175 205 269", "structure_Å": "Al1 0.00 0.00 2.15; Cl2 -3.57 0.74 2.45; Al(s) 0.62 1.53 0.10; Al(s) -1.11 -1.14 0.09; Al(s) -3.56 0.63 0.23"}}, "notes": ["No barrier was sought between the gas and its adsorbed state."], "run_times": ["a search for a fragment's poses with the learned potential PET-MAD (86 atoms): 131 s on 16 vCPUs (AMD EPYC).", "a search for a step's saddles with the learned potential PET-MAD (86 atoms): 682 s on 16 vCPUs (AMD EPYC).", "rev-vdW-DF2 search for a saddle and its ends in our DFT code, with the learned potential PET-MAD choosing the steps, 2 runs (86 atoms): 373 to 629 s each on 16 vCPUs (AMD EPYC).", "rev-vdW-DF2 relaxation of a slab in our DFT code (84 atoms): 28 s on 16 vCPUs (AMD EPYC).", "rev-vdW-DF2 single point on a slab in our DFT code, with a search for lower electronic states, 3 runs (84 to 86 atoms): 19 to 344 s each on 16 vCPUs (AMD EPYC).", "r²SCAN+rVV10 single point on a slab in our DFT code, with a search for lower electronic states, 2 runs (84 to 86 atoms): 89 to 153 s each on 16 vCPUs (AMD EPYC).", "optB88-vdW single point on a slab in our DFT code, with a search for lower electronic states, 2 runs (84 to 86 atoms): 42 to 50 s each on 16 vCPUs (AMD EPYC).", "RPBE single point on a slab in our DFT code, with a search for lower electronic states, 2 runs (84 to 86 atoms): 21 to 43 s each on 16 vCPUs (AMD EPYC).", "searches for saddles and their ends with a learned potential, and not DFT (86 atoms): 12 s on one shared H100.", "rev-vdW-DF2 force constants of an adsorbate by finite differences in our DFT code (86 atoms): 166 s on 16 vCPUs (AMD EPYC)."]}